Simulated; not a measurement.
{"formula": "Al4CON2", "space_group": "I-42m", "property": "elastic stiffness", "method": {"name": "r²SCAN, from the stresses under strains of about 1% with the atoms relaxed, at 0 K", "program": "dft", "known_error": "In our tests of r²SCAN on semiconductors and insulators without moments, the bulk modulus was typically 6% from the measured one (167 crystals), and the shear modulus 4%, mostly too high (57)."}, "notes": ["The constants are the independent ones, in Voigt's notation, with x along a and y in the plane of a and b.", "The first three moduli are a polycrystal's, as Hill's means of Reuss's and Voigt's bounds, and they give the sound speeds and the Debye temperature. The hydrostatic bulk modulus is a single crystal's, in the limit of zero pressure. The minimum conductivity is Cahill's estimate of what vibrations alone would carry in the same solid fully disordered, at high temperature, and isn't the crystal's.", "An elastically stable crystal can still have unstable vibrations.", "The remaining notes are on the crystal's structure and ground state.", "The gap in r²SCAN is typically 20 to 30% too narrow, by our tests."], "structure": {"cell": {"a": 4.391, "c": 8.96}, "sites": [["Al", "8i", 0.2441, 0.2441, 0.1277], ["C", "2a", 0, 0, 0], ["O", "2b", 0, 0, 0.5], ["N", "4d", 0, 0.5, 0.25]], "relaxed_in": "r²SCAN", "starting_structure": "a calculated one from the Alexandria database"}, "values": {"bulk_modulus_GPa": 187, "shear_modulus_GPa": 110, "young_modulus_GPa": 277, "poisson_ratio": 0.25, "elastically_stable": true, "elastic_constants_GPa": {"C11": 258, "C12": 156, "C13": 141, "C33": 294, "C44": 162, "C66": 172}, "density_g_per_cm3": 3.15, "hydrostatic_bulk_modulus_GPa": 187, "bulk_modulus_bounds_GPa": [187, 188], "shear_modulus_bounds_GPa": [96.9, 124], "universal_anisotropy_index": 1.4, "bulk_over_shear_modulus": 1.7, "young_moduli_along_x_y_z_GPa": [149, 149, 197], "linear_compressibilities_along_x_y_z_per_TPa": [1.87, 1.87, 1.61], "longitudinal_sound_speed_km_per_s": 10.3, "transverse_sound_speed_km_per_s": 5.92, "mean_sound_speed_km_per_s": 6.57, "debye_temperature_K": 885, "minimum_lattice_thermal_conductivity_W_per_m_K": 2.5}, "ground_state": {"method": "r²SCAN", "program": "dft", "energy_above_hull_meV_per_atom": 72, "magnetic_order": "none"}, "run_times": {"this_property": ["r²SCAN relaxation in a fixed cell for the elastic constants, 4 runs (8 atoms, 200 k-points): from 17 s (4 steps) to 21 s (5 steps) on 4 vCPUs (AMD EPYC), summing to 77 s."]}}